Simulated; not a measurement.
{"formula": "Cs3EuF7", "space_group": "Cm", "property": "refractive index and optical absorption", "method": {"name": "r²SCAN by independent particles, moved to HSE06's gap, without excitons, local fields, phonons or spin–orbit coupling", "program": "dft", "known_error": "We have no test on magnets, and in our tests on 54 other crystals with direct gaps over 1.2 eV, it missed the refractive index measured below the gap by 3% on average."}, "notes": ["Spin–orbit coupling, which is left out, splits a partly filled f shell, and may change the gap and this spectrum markedly.", "The onsets share the error of HSE06's gap. We have no test on trivalent europium, whose empty 4f level may set the gap, and in our tests on three chalcogenides of divalent europium, whose gaps start from 4f levels, HSE06 was 1 to 1.5 eV narrower than the measured gap.", "Coordinates of k are in the reciprocal axes of the conventional cell.", "The remaining notes are on the crystal's structure and ground state.", "r²SCAN puts Eu's filled 4f levels too high, which narrows the gap of a compound of divalent Eu or closes it, and its volume can be 5% too small. It also binds trivalent Eu too weakly, by about 0.6 eV for each Eu atom beyond its usual error, in our test against measurement.", "Beside the open 4f shell of trivalent Ce, Eu or Yb, the gap in r²SCAN usually opens at the 4f levels, and was 4 to 8 times too narrow in our tests on five oxides.", "r²SCAN can choose the wrong magnetic order, or give one to a crystal that really has none."], "caution": "Some of these results are doubtful; see the notes after them.", "structure": {"cell": {"a": 9.455, "b": 8.89, "c": 7.676, "beta": 125.14}, "sites": [["Cs", "2a", 0, 0, 0], ["Cs", "4b", 0.0059, 0.2617, 0.4939], ["Eu", "2a", 0.5439, 0, 0.0235], ["F", "2a", 0.3725, 0, 0.1318], ["F", "2a", 0.6293, 0, 0.8056], ["F", "2a", 0.8391, 0, 0.2296], ["F", "4b", 0.1323, 0.2992, 0.2266], ["F", "4b", 0.3838, 0.1729, 0.7887]], "relaxed_in": "r²SCAN", "starting_structure": "a guess, made by putting other elements into another crystal's structure, and relaxing or resizing it with learned potentials"}, "values": {"refractive_index_at_long_wavelengths": 1.76, "electronic_permittivity": 3.11, "refractive_index_at_589_nm": 1.57, "refractive_index_at_589_nm_by_polarisation": {"along c": 1.46, "along b": 1.6, "perpendicular to the bc plane": 1.65}, "birefringence_at_long_wavelengths": 0.123, "birefringence_at_589_nm": 0.183, "abbe_number": null, "onset_of_direct_absorption_at_1_per_μm_eV": 0.85, "onset_above_band_gap_eV": 0.02, "onset_of_direct_absorption_at_10_per_μm_eV": 1.36, "direct_absorption_at_589_nm_per_μm": 2.1, "efficiency_of_an_ideal_solar_cell_0.5_μm_thick_by_direct_absorption_percent": 24.7}, "ground_state": {"method": "r²SCAN", "program": "dft", "energy_above_hull_meV_per_atom": 5, "magnetic_order": "ferromagnetic", "kind_of_order_is_decided_in_this_method": false}, "notes_on_the_results": {"notes": ["Every transition is moved up by 0.58 eV, which makes the least direct gap 0.85 eV, as in HSE06. The band gap in HSE06 is 0.83 eV, and without phonons nothing is absorbed between the two.", "The transition across r²SCAN's least direct gap, at a point near k = (0, 0.47, 0), is forbidden or nearly so: its Kane energy 2|p|²/m is under 0.01 eV. No transition at that point up to 3.0 eV higher has a mean Kane energy of 1 eV.", "The polarisations' onsets lie close together: their spread, from where one reaches 1 per μm to where all do, is 0.07 eV.", "Up to 8 eV, the mean ε₂, smoothed by 0.1 eV, has 5 peaks, of which the lowest in energy and the most prominent are 1.2 at 1.0 eV, 1.3 at 1.4 eV, 2.0 at 3.0 eV and 0.28 at 7.2 eV.", "Light of 589 nm lies above the direct gap, so the index there is the real part of a complex one, which we haven't tested and which can change fast with the wavelength. The mean index rises by 0.2669 from 656 to 486 nm, for an Abbe number of 2.1, which doesn't count, since the crystal absorbs at or near those wavelengths.", "Sunlight (AM1.5G) offers 52.8 mA/cm² above the band gap of 0.83 eV, of which a film 500 nm thick on a mirror, with no reflection at its front, absorbs 49.3. With only the radiative loss of a perfect absorber with that gap, a film's efficiency would be 24.7%. That is as uncertain as the absorption near the edge.", "The shift exceeds the gap that it corrects, so the strength of the absorption near the edge is uncertain. Where that absorption is strong, the index is uncertain too, even at long wavelengths. In a magnet one shift for all transitions is crude, and those within an ion's own shell, which colour many such crystals, are missing. r²SCAN misplaces the f levels of Eu, so the transitions from or to them are unreliable.", "The remaining notes are on the crystal's structure and ground state.", "Its Eu has a moment of about 6 μB, which marks it as trivalent, or nearly so. The real trivalent ion has no moment in its ground state, since its orbital moment, which is left out here, cancels its spin. r²SCAN also puts its one empty majority-spin 4f level at or just above the Fermi level, which closes any real gap or makes it far too narrow.", "The magnetic order is undecided, since the lowest states are too close to rank with confidence."]}, "run_times": {"this_property": ["HSE06 single point with band energies, 3 runs (11 atoms, 32 k-points, spin-polarised): from 54 s (bands at 5 k-points) to 1.9 min (bands at 16 k-points) on 16 vCPUs (Intel Xeon), summing to 3.8 min.", "PBEsol+U single point, 2 runs (11 atoms, 12 k-points, spin-polarised): 7 to 8 s each on 4 vCPUs (AMD EPYC).", "PBEsol+U search for the lowest filling of the orbitals (11 atoms, 12 k-points, spin-polarised, light settings): 42 s on 4 vCPUs (AMD EPYC).", "r²SCAN single point with independent-particle optics (11 atoms, 144 k-points, 36-point k-mesh for the optics, 110 bands, k·p interpolation between the k-points, spin-polarised): 31 s on 16 vCPUs (AMD EPYC).", "r²SCAN single point with independent-particle optics (11 atoms, 144 k-points, 1 k-point for the optics, 27 empty bands, spin-polarised): 81 s on 16 vCPUs (Intel Xeon).", "Together these used 94 vCPU-minutes."]}}